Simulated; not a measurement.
{"formula": "CsSnCl3", "space_group": "Pm-3m", "property": "relaxed structure and ground state", "method": {"name": "PBE+D3", "program": "dft", "in_general": "The crystal is relaxed with density functional theory in a plane-wave PAW code, using PBE+D3, with spin. That is PBE, a GGA functional, with the D3(BJ) correction for dispersion forces. DFT starts from a learned potential's guess (PET-MAD or PET-OMat) where that lies near the starting structure, and from the starting structure too where the guess goes far. A few collinear magnetic orders are tried wherever a moment survives, and the relaxation keeps the starting symmetry unless such an order lowers it. All this is at 0 K, for perfectly ordered crystals, without zero-point energy, spin–orbit coupling or a Hubbard U."}, "structure": {"cell": {"a": 5.563}, "sites": [["Cs", "1a", 0, 0, 0], ["Sn", "1b", 0.5, 0.5, 0.5], ["Cl", "3c", 0, 0.5, 0.5]], "relaxed_in": "PBE+D3", "starting_structure": "a calculated one from the Materials Project", "before_relaxation": {"space_group": "Pm-3m", "cell": {"a": 5.565}, "sites": [["Cs", "1a", 0, 0, 0], ["Sn", "1b", 0.5, 0.5, 0.5], ["Cl", "3c", 0, 0.5, 0.5]]}}, "values": {"volume_Å3_per_atom": 34.43, "density_g_per_cm3": 3.45, "formation_energy_eV_per_atom": -1.592, "band_gap_eV": 0.81, "least_direct_gap_eV": 0.81, "magnetic_order": "none"}, "notes_on_the_results": {"notes": ["Relaxed CsSnCl₃: space group Pm-3m, 5 atoms in the primitive cell, 34.43 Å³ per atom, 3.45 g/cm³", "Neighbours: Cs has 12 Cl at 3.93 Å [CsCl₁₂ cuboctahedron]. Sn has 6 Cl at 2.78 Å [SnCl₆ octahedron]. Cl has 2 Sn at 2.78 Å (180° apart) and 4 Cs at 3.93 Å.", "Formation energy: −1.592 eV per atom, from bcc Cs (space group Im-3m), white Sn (space group I4_1/amd; PBE+D3 puts this form 49 meV per atom lower than grey Sn) and Cl₂ molecules.", "Magnetism: no moments survive from a start with parallel spins.", "Band gap (PBE+D3): 0.81 eV, direct, at R."]}, "run_times": {"this_calculation": ["PBE+D3 single point (5 atoms, 54 k-points, spin-polarised): 5 s on 4 vCPUs (Intel Xeon).", "PBE+D3 relaxation, 2 runs (5 atoms, 4 steps): 9 s (108 k-points) and 16 s (256 k-points) on 4 vCPUs (Intel Xeon).", "PBE+D3 single point with band energies, 2 runs (5 atoms, 128 k-points): 6 s (bands at 2 k-points) and 12 s (bands at 48 k-points) on 4 vCPUs (Intel Xeon).", "s-dftd3, D3 dispersion energies at several volumes (5 atoms): 1 s on 4 vCPUs (AMD EPYC).", "Together these used 3.3 vCPU-minutes."]}}